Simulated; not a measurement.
{"material": "amorphous CaHfO₃ on GaN", "family": "amorphous insulators on GaN and silicon carbide", "design": {"channel": "GaN", "host": "Hf", "guest": "Ca", "share": 0.5, "nitrogen": 0}, "what": "one periodic stack of amorphous CaHfO₃ and GaN(0001), with two interfaces", "formula": "Ca22Ga120Hf22H18N120O75", "method": "Quenched from the melt with the learned potential PET-MAD, and partly relaxed in r²SCAN with the channel's inner planes held. The barriers use this stack's line-up, HSE06 edges for the channel, and dielectric-dependent PBE0 edges for the vibrating glass. The channel is two mirrored halves, whose backs are capped with hydrogen and face each other across a gap.", "check_against_measurements": {"summary": "Barriers for holes were compared with 18 photoemission values from three groups, mostly of simple oxides on GaN. A change of insulator within one group's values was 0.63 eV off, against 1.03 eV for predicting no change, but among the metal oxides alone it was hardly better than predicting no change. Barriers for electrons failed the same check (1.6 eV off, no better than no change), and oxynitrides, the interface's own dipole and the other properties are unchecked.", "properties": {"barrier for holes": {"bar": "missed, with an error in a change of 0.63 eV, where 0.5 was allowed and predicting no change gives 1.03", "least_change_taken_as_resolved": "0.65 eV"}}, "failed": {"barrier for electrons": "an error in a change of 1.63 eV, against a bar of 0.50 and 1.60 for predicting no change"}}, "known_limit": "Against 12 measured cases on GaN and SiC, ten of this method's conduction edges were within about 0.8 eV, as often high as low. MgO's was about 3 eV too low, and that of an oxide of Al and Ti 1.5 eV too high. So a change in the barrier for electrons between insulators was no better than predicting none.", "caveats": ["By our own rule, a cell is partly crystallised if its cations' strongest Bragg peak is over half a perfect crystal's. Glassy ones have 0.15 to 0.4 of it, and some lie between.", "The hybrid's gaps of these glasses can miss those of real films by about 2 eV either way. Silica's is 9.9 eV against a measured 8.9 (Afanas'ev and Stesmans, 2000), and MgO's barriers on GaN are 2.3 eV for holes and 0.1 for electrons, against a measured 1.2 and 2.8 (Supardan and colleagues, 2019)."], "against_photoemission": "This very pair wasn't compared. In the check's HfO₂ on GaN, the barrier for holes is 0.31 eV above the median of 2 series of measurements (whose values span 1.3 eV). This design may miss by another amount.", "quench_ps": 13.8, "partly_crystallised": false, "strongest_bragg_peak_of_the_cations": 0.302, "barriers_ev": {"electrons": 1.613, "holes": 1.177}, "r2scan_gap_at_one_k_point_ev": 2.036, "largest_force_left_ev_angstrom": 0.189, "structure_from_learned_potential": {"lattice_angstrom": [[9.567, 5.524, 0.0], [-9.567, 5.524, 0.0], [0.0, 0.0, 48.015]], "sites_fractional": [["Ga", 0.9994, 0.4999, 0.5849], ["Ga", 0.1667, 0.8326, 0.585], ["Ga", 0.0004, 0.9977, 0.5828], ["Ga", 0.1716, 0.3364, 0.5856], ["Ga", 0.3335, 0.6676, 0.5847], ["Ga", 0.3328, 0.168, 0.5854], ["Ga", 0.5006, 0.4998, 0.5865], ["Ga", 0.6669, 0.8301, 0.5826], ["Ga", 0.5008, 0.9992, 0.5829], ["Ga", 0.6686, 0.3335, 0.584], ["Ga", 0.8319, 0.6615, 0.584], ["Ga", 0.8338, 0.1677, 0.5832], ["N", 0.1658, 0.6669, 0.5712], ["N", 0.3336, 0.0015, 0.5715], ["N", 0.1665, 0.1667, 0.5716], ["N", 0.3353, 0.5018, 0.5715], ["N", 0.5011, 0.8324, 0.5705], ["N", 0.4993, 0.3325, 0.5718], ["N", 0.6652, 0.663, 0.5709], ["N", 0.8347, 0.9996, 0.5706], ["N", 0.6665, 0.1652, 0.5701], ["N", 0.8342, 0.499, 0.5703], ["N", 0.0003, 0.8311, 0.571], ["N", 0.0035, 0.3335, 0.5714], ["Ga", 0.1664, 0.6666, 0.5306], ["Ga", 0.3331, 0.0004, 0.5306], ["Ga", 0.1672, 0.1674, 0.5305], ["Ga", 0.3339, 0.5003, 0.5309], ["Ga", 0.4997, 0.8328, 0.53], ["Ga", 0.4999, 0.3335, 0.5309], ["Ga", 0.6659, 0.6652, 0.5304], ["Ga", 0.8335, 0.0001, 0.5299], ["Ga", 0.6666, 0.1667, 0.5299], ["Ga", 0.8337, 0.4998, 0.5302], ["Ga", 0.0002, 0.8325, 0.5303], ["Ga", 0.0011, 0.3339, 0.5307], ["N", 0.0, 0.5, 0.5169], ["N", 0.1667, 0.8333, 0.5169], ["N", 0.0, 0.0, 0.5169], ["N", 0.1667, 0.3333, 0.5169], ["N", 0.3333, 0.6667, 0.5169], ["N", 0.3333, 0.1667, 0.5169], ["N", 0.5, 0.5, 0.5169], ["N", 0.6667, 0.8333, 0.5169], ["N", 0.5, 0.0, 0.5169], ["N", 0.6667, 0.3333, 0.5169], ["N", 0.8333, 0.6667, 0.5169], ["N", 0.8333, 0.1667, 0.5169], ["Ga", 0.0, 0.5, 0.4762], ["Ga", 0.1667, 0.8333, 0.4762], ["Ga", 0.0, 0.0, 0.4762], ["Ga", 0.1667, 0.3333, 0.4762], ["Ga", 0.3333, 0.6667, 0.4762], ["Ga", 0.3333, 0.1667, 0.4762], ["Ga", 0.5, 0.5, 0.4762], ["Ga", 0.6667, 0.8333, 0.4762], ["Ga", 0.5, 0.0, 0.4762], ["Ga", 0.6667, 0.3333, 0.4762], ["Ga", 0.8333, 0.6667, 0.4762], ["Ga", 0.8333, 0.1667, 0.4762], ["N", 0.1667, 0.6667, 0.4628], ["N", 0.3333, 1.0, 0.4628], ["N", 0.1667, 0.1667, 0.4628], ["N", 0.3333, 0.5, 0.4628], ["N", 0.5, 0.8333, 0.4628], ["N", 0.5, 0.3333, 0.4628], ["N", 0.6667, 0.6667, 0.4628], ["N", 0.8333, 1.0, 0.4628], ["N", 0.6667, 0.1667, 0.4628], ["N", 0.8333, 0.5, 0.4628], ["N", 0.0, 0.8333, 0.4628], ["N", 1.0, 0.3333, 0.4628], ["Ga", 0.1667, 0.6667, 0.4221], ["Ga", 0.3333, 1.0, 0.4221], ["Ga", 0.1667, 0.1667, 0.4221], ["Ga", 0.3333, 0.5, 0.4221], ["Ga", 0.5, 0.8333, 0.4221], ["Ga", 0.5, 0.3333, 0.4221], ["Ga", 0.6667, 0.6667, 0.4221], ["Ga", 0.8333, 1.0, 0.4221], ["Ga", 0.6667, 0.1667, 0.4221], ["Ga", 0.8333, 0.5, 0.4221], ["Ga", 0.0, 0.8333, 0.4221], ["Ga", 1.0, 0.3333, 0.4221], ["N", 0.0, 0.5, 0.4087], ["N", 0.1667, 0.8333, 0.4087], ["N", 0.0, 0.0, 0.4087], ["N", 0.1667, 0.3333, 0.4087], ["N", 0.3333, 0.6667, 0.4087], ["N", 0.3333, 0.1667, 0.4087], ["N", 0.5, 0.5, 0.4087], ["N", 0.6667, 0.8333, 0.4087], ["N", 0.5, 0.0, 0.4087], ["N", 0.6667, 0.3333, 0.4087], ["N", 0.8333, 0.6667, 0.4087], ["N", 0.8333, 0.1667, 0.4087], ["Ga", 0.0, 0.5, 0.368], ["Ga", 0.1667, 0.8333, 0.368], ["Ga", 0.0, 0.0, 0.368], ["Ga", 0.1667, 0.3333, 0.368], ["Ga", 0.3333, 0.6667, 0.368], ["Ga", 0.3333, 0.1667, 0.368], ["Ga", 0.5, 0.5, 0.368], ["Ga", 0.6667, 0.8333, 0.368], ["Ga", 0.5, 0.0, 0.368], ["Ga", 0.6667, 0.3333, 0.368], ["Ga", 0.8333, 0.6667, 0.368], ["Ga", 0.8333, 0.1667, 0.368], ["N", 0.1667, 0.6667, 0.3547], ["N", 0.3333, 1.0, 0.3547], ["N", 0.1667, 0.1667, 0.3547], ["N", 0.3333, 0.5, 0.3547], ["N", 0.5, 0.8333, 0.3547], ["N", 0.5, 0.3333, 0.3547], ["N", 0.6667, 0.6667, 0.3547], ["N", 0.8333, 1.0, 0.3547], ["N", 0.6667, 0.1667, 0.3547], ["N", 0.8333, 0.5, 0.3547], ["N", 0.0, 0.8333, 0.3547], ["N", 1.0, 0.3333, 0.3547], ["H", 0.3333, 1.0, 0.3334], ["H", 0.1667, 0.1667, 0.3334], ["H", 0.3333, 0.5, 0.3334], ["H", 0.5, 0.8333, 0.3334], ["H", 0.6667, 0.6667, 0.3334], ["H", 0.6667, 0.1667, 0.3334], ["H", 0.8333, 0.5, 0.3334], ["H", 0.0, 0.8333, 0.3334], ["H", 1.0, 0.3333, 0.3334], ["Ga", 0.0094, 0.5058, 0.9973], ["Ga", 0.1663, 0.8372, 0.0017], ["Ga", 0.9975, 0.0077, 0.0004], ["Ga", 0.1702, 0.3407, 0.9985], ["Ga", 0.3369, 0.6719, 0.9995], ["Ga", 0.334, 0.1682, 0.0007], ["Ga", 0.5044, 0.5065, 0.9976], ["Ga", 0.669, 0.8438, 0.9982], ["Ga", 0.5006, 0.0048, 0.9996], ["Ga", 0.6667, 0.3348, 0.0065], ["Ga", 0.8321, 0.6717, 0.0067], ["Ga", 0.8398, 0.1741, 0.0003], ["N", 0.1689, 0.6718, 0.0135], ["N", 0.3334, 0.0035, 0.0144], ["N", 0.1678, 0.1722, 0.0132], ["N", 0.3375, 0.5041, 0.0126], ["N", 0.5013, 0.8383, 0.0135], ["N", 0.501, 0.3372, 0.0133], ["N", 0.6669, 0.6733, 0.0135], ["N", 0.8341, 0.0059, 0.0141], ["N", 0.6713, 0.1712, 0.0139], ["N", 0.8372, 0.5043, 0.0118], ["N", 0.9983, 0.8392, 0.0139], ["N", 0.0049, 0.3409, 0.0135], ["Ga", 0.1677, 0.667, 0.0538], ["Ga", 0.3341, 0.0006, 0.0544], ["Ga", 0.1666, 0.1681, 0.0538], ["Ga", 0.3333, 0.5004, 0.0533], ["Ga", 0.4999, 0.8335, 0.0536], ["Ga", 0.4982, 0.334, 0.0545], ["Ga", 0.6642, 0.6677, 0.0544], ["Ga", 0.833, 0.0001, 0.0541], ["Ga", 0.6671, 0.1648, 0.0548], ["Ga", 0.836, 0.5005, 0.055], ["Ga", 0.0017, 0.8362, 0.055], ["Ga", 0.0013, 0.3343, 0.0536], ["N", 0.0, 0.5, 0.0674], ["N", 0.1667, 0.8333, 0.0674], ["N", 0.0, 0.0, 0.0674], ["N", 0.1667, 0.3333, 0.0674], ["N", 0.3333, 0.6667, 0.0674], ["N", 0.3333, 0.1667, 0.0674], ["N", 0.5, 0.5, 0.0674], ["N", 0.6667, 0.8333, 0.0674], ["N", 0.5, 0.0, 0.0674], ["N", 0.6667, 0.3333, 0.0674], ["N", 0.8333, 0.6667, 0.0674], ["N", 0.8333, 0.1667, 0.0674], ["Ga", 0.0, 0.5, 0.1082], ["Ga", 0.1667, 0.8333, 0.1082], ["Ga", 0.0, 0.0, 0.1082], ["Ga", 0.1667, 0.3333, 0.1082], ["Ga", 0.3333, 0.6667, 0.1082], ["Ga", 0.3333, 0.1667, 0.1082], ["Ga", 0.5, 0.5, 0.1082], ["Ga", 0.6667, 0.8333, 0.1082], ["Ga", 0.5, 0.0, 0.1082], ["Ga", 0.6667, 0.3333, 0.1082], ["Ga", 0.8333, 0.6667, 0.1082], ["Ga", 0.8333, 0.1667, 0.1082], ["N", 0.1667, 0.6667, 0.1215], ["N", 0.3333, 1.0, 0.1215], ["N", 0.1667, 0.1667, 0.1215], ["N", 0.3333, 0.5, 0.1215], ["N", 0.5, 0.8333, 0.1215], ["N", 0.5, 0.3333, 0.1215], ["N", 0.6667, 0.6667, 0.1215], ["N", 0.8333, 1.0, 0.1215], ["N", 0.6667, 0.1667, 0.1215], ["N", 0.8333, 0.5, 0.1215], ["N", 0.0, 0.8333, 0.1215], ["N", 1.0, 0.3333, 0.1215], ["Ga", 0.1667, 0.6667, 0.1623], ["Ga", 0.3333, 1.0, 0.1623], ["Ga", 0.1667, 0.1667, 0.1623], ["Ga", 0.3333, 0.5, 0.1623], ["Ga", 0.5, 0.8333, 0.1623], ["Ga", 0.5, 0.3333, 0.1623], ["Ga", 0.6667, 0.6667, 0.1623], ["Ga", 0.8333, 1.0, 0.1623], ["Ga", 0.6667, 0.1667, 0.1623], ["Ga", 0.8333, 0.5, 0.1623], ["Ga", 0.0, 0.8333, 0.1623], ["Ga", 1.0, 0.3333, 0.1623], ["N", 0.0, 0.5, 0.1756], ["N", 0.1667, 0.8333, 0.1756], ["N", 0.0, 0.0, 0.1756], ["N", 0.1667, 0.3333, 0.1756], ["N", 0.3333, 0.6667, 0.1756], ["N", 0.3333, 0.1667, 0.1756], ["N", 0.5, 0.5, 0.1756], ["N", 0.6667, 0.8333, 0.1756], ["N", 0.5, 0.0, 0.1756], ["N", 0.6667, 0.3333, 0.1756], ["N", 0.8333, 0.6667, 0.1756], ["N", 0.8333, 0.1667, 0.1756], ["Ga", 0.0, 0.5, 0.2164], ["Ga", 0.1667, 0.8333, 0.2164], ["Ga", 0.0, 0.0, 0.2164], ["Ga", 0.1667, 0.3333, 0.2164], ["Ga", 0.3333, 0.6667, 0.2164], ["Ga", 0.3333, 0.1667, 0.2164], ["Ga", 0.5, 0.5, 0.2164], ["Ga", 0.6667, 0.8333, 0.2164], ["Ga", 0.5, 0.0, 0.2164], ["Ga", 0.6667, 0.3333, 0.2164], ["Ga", 0.8333, 0.6667, 0.2164], ["Ga", 0.8333, 0.1667, 0.2164], ["N", 0.1667, 0.6667, 0.2297], ["N", 0.3333, 1.0, 0.2297], ["N", 0.1667, 0.1667, 0.2297], ["N", 0.3333, 0.5, 0.2297], ["N", 0.5, 0.8333, 0.2297], ["N", 0.5, 0.3333, 0.2297], ["N", 0.6667, 0.6667, 0.2297], ["N", 0.8333, 1.0, 0.2297], ["N", 0.6667, 0.1667, 0.2297], ["N", 0.8333, 0.5, 0.2297], ["N", 0.0, 0.8333, 0.2297], ["N", 1.0, 0.3333, 0.2297], ["H", 0.3333, 1.0, 0.2509], ["H", 0.1667, 0.1667, 0.2509], ["H", 0.3333, 0.5, 0.2509], ["H", 0.5, 0.8333, 0.2509], ["H", 0.6667, 0.6667, 0.2509], ["H", 0.6667, 0.1667, 0.2509], ["H", 0.8333, 0.5, 0.2509], ["H", 0.0, 0.8333, 0.2509], ["H", 1.0, 0.3333, 0.2509], ["O", 0.9813, 0.3371, 0.6706], ["Hf", 0.1726, 0.0032, 0.6502], ["Hf", 0.8236, 0.7234, 0.8103], ["Hf", 0.218, 0.1084, 0.878], ["Hf", 0.8409, 0.8224, 0.6427], ["O", 0.5018, 0.9868, 0.6221], ["O", 0.541, 0.4688, 0.7278], ["O", 0.2051, 0.6809, 0.9065], ["Hf", 0.0095, 0.0608, 0.8284], ["O", 0.0522, 0.3592, 0.9091], ["O", 0.9986, 0.9817, 0.623], ["Ca", 0.0081, 0.6563, 0.6953], ["O", 0.5996, 0.6027, 0.7934], ["O", 0.3413, 0.5116, 0.9137], ["Hf", 0.7038, 0.348, 0.8082], ["Ca", 0.3407, 0.9316, 0.8207], ["Ca", 0.5045, 0.1092, 0.7612], ["O", 0.4871, 0.3254, 0.6756], ["O", 0.6858, 0.1596, 0.6665], ["Hf", 0.3718, 0.7968, 0.8788], ["O", 0.4284, 0.2287, 0.8945], ["O", 0.6772, 0.8627, 0.9614], ["O", 0.4913, 0.8592, 0.9118], ["O", 0.0406, 0.9553, 0.8617], ["O", 0.1714, 0.2285, 0.8546], ["Ca", 0.1706, 0.5053, 0.6495], ["O", 0.5692, 0.3395, 0.7786], ["O", 0.3364, 0.6717, 0.9611], ["O", 0.3388, 0.1102, 0.8441], ["O", 0.8096, 0.968, 0.6687], ["O", 0.8887, 0.1276, 0.847], ["Hf", 0.0392, 0.5804, 0.8295], ["O", 0.9071, 0.3923, 0.8086], ["Ca", 0.3017, 0.3908, 0.724], ["O", 0.0062, 0.8941, 0.8065], ["O", 0.8061, 0.4705, 0.6767], ["O", 0.5097, 0.8723, 0.6717], ["O", 0.6063, 0.1404, 0.8057], ["Hf", 0.164, 0.0166, 0.943], ["O", 0.3258, 0.594, 0.7446], ["Ca", 0.3818, 0.3494, 0.9325], ["O", 0.5299, 0.5132, 0.9608], ["Hf", 0.3553, 0.3593, 0.6512], ["Ca", 0.5289, 0.6893, 0.9356], ["Ca", 0.9705, 0.497, 0.7597], ["O", 0.1657, 0.1566, 0.6722], ["O", 0.8271, 0.6695, 0.622], ["O", 0.3232, 0.166, 0.9624], ["O", 0.591, 0.3559, 0.8392], ["Hf", 0.5029, 0.6673, 0.8207], ["O", 0.8541, 0.1083, 0.9065], ["O", 0.4784, 0.8054, 0.7989], ["Hf", 0.9092, 0.2596, 0.8767], ["Hf", 0.182, 0.5278, 0.934], ["O", 0.1619, 0.6282, 0.7953], ["O", 0.6876, 0.8422, 0.6216], ["O", 0.1683, 0.3478, 0.9596], ["Ca", 0.0028, 0.1791, 0.6472], ["O", 0.3178, 0.1677, 0.625], ["O", 0.8225, 0.0326, 0.7348], ["O", 0.2014, 0.9462, 0.9068], ["O", 0.7331, 0.2595, 0.8761], ["Ca", 0.3895, 0.6932, 0.7014], ["Hf", 0.3303, 0.8306, 0.6479], ["Ca", 0.0428, 0.7675, 0.8795], ["Hf", 0.3068, 0.7518, 0.7618], ["O", 0.8134, 0.7581, 0.7641], ["O", 0.19, 0.3385, 0.6243], ["O", 0.8085, 0.5214, 0.7318], ["O", 0.4894, 0.9874, 0.8594], ["O", 0.9916, 0.4858, 0.6228], ["O", 0.156, 0.1617, 0.9155], ["Hf", 0.98, 0.1317, 0.7629], ["Hf", 0.6434, 0.3869, 0.7037], ["O", 0.8487, 0.0241, 0.7949], ["O", 0.3269, 0.476, 0.6802], ["O", 0.8226, 0.5525, 0.7899], ["O", 0.1845, 0.8558, 0.6237], ["O", 0.0054, 0.0273, 0.9612], ["Hf", 0.6666, 0.9919, 0.6443], ["Ca", 0.0848, 0.8826, 0.7623], ["O", 0.435, 0.6844, 0.8597], ["O", 0.4896, 0.8883, 0.7403], ["O", 0.0377, 0.5193, 0.9604], ["O", 0.9041, 0.6429, 0.8409], ["Ca", 0.1373, 0.4006, 0.8011], ["O", 0.1485, 0.8554, 0.9643], ["Hf", 0.8374, 0.3531, 0.6484], ["O", 0.3206, 0.9896, 0.6691], ["Ca", 0.9729, 0.0102, 0.7025], ["O", 0.132, 0.1921, 0.7982], ["O", 0.8578, 0.1833, 0.9627], ["O", 0.6813, 0.3249, 0.6213], ["Ca", 0.2609, 0.4537, 0.8696], ["O", 0.0418, 0.3294, 0.7584], ["Ca", 0.6816, 0.0072, 0.8265], ["Hf", 0.532, 0.1934, 0.8654], ["O", 0.5013, 0.0273, 0.9629], ["O", 0.9888, 0.849, 0.6733], ["O", 0.13, 0.7104, 0.7404], ["Ca", 0.6563, 0.0505, 0.7079], ["O", 0.8235, 0.1601, 0.6218], ["O", 0.6124, 0.2181, 0.7222], ["O", 0.1988, 0.7555, 0.8509], ["O", 0.2124, 0.6903, 0.6767], ["Ca", 0.667, 0.0314, 0.9365], ["Ca", 0.3271, 0.8552, 0.9407], ["Ca", 0.3732, 0.2934, 0.8145], ["O", 0.0581, 0.4476, 0.855], ["Ca", 0.6686, 0.8589, 0.7637], ["O", 0.7111, 0.7899, 0.8323], ["Ca", 0.5069, 0.1747, 0.6469], ["Hf", 0.0003, 0.1906, 0.9363], ["O", 0.4879, 0.4865, 0.6244], ["Hf", 0.6804, 0.544, 0.7593], ["O", 0.3017, 0.933, 0.7759], ["O", 0.3422, 0.4739, 0.8227], ["O", 0.3258, 0.6856, 0.6224], ["O", 0.1019, 0.0798, 0.7415]]}, "structure_after_r2scan": {"lattice_angstrom": [[9.567, 5.524, 0.0], [-9.567, 5.524, 0.0], [0.0, 0.0, 48.015]], "sites_fractional": [["Ga", 0.9981, 0.4981, 0.5848], ["Ga", 0.1657, 0.8313, 0.5845], ["Ga", 0.9991, 0.9961, 0.5829], ["Ga", 0.1703, 0.3343, 0.5856], ["Ga", 0.3322, 0.6661, 0.5843], ["Ga", 0.332, 0.1665, 0.5854], ["Ga", 0.4994, 0.4982, 0.5865], ["Ga", 0.666, 0.8289, 0.5825], ["Ga", 0.4999, 0.998, 0.5829], ["Ga", 0.6673, 0.3319, 0.5842], ["Ga", 0.831, 0.6608, 0.5837], ["Ga", 0.8325, 0.1659, 0.5833], ["N", 0.1645, 0.6654, 0.571], ["N", 0.3331, 0.0004, 0.5714], ["N", 0.1657, 0.165, 0.5716], ["N", 0.3342, 0.5001, 0.5715], ["N", 0.5002, 0.8313, 0.5705], ["N", 0.4984, 0.3314, 0.5718], ["N", 0.664, 0.6617, 0.5708], ["N", 0.8339, 0.9984, 0.5705], ["N", 0.6658, 0.164, 0.5701], ["N", 0.8329, 0.4974, 0.5704], ["N", 0.9995, 0.8303, 0.5708], ["N", 0.0023, 0.3319, 0.5714], ["Ga", 0.1661, 0.6664, 0.5306], ["Ga", 0.3332, 0.0005, 0.5306], ["Ga", 0.167, 0.1672, 0.5306], ["Ga", 0.3338, 0.5, 0.5309], ["Ga", 0.4997, 0.8328, 0.5301], ["Ga", 0.4998, 0.3334, 0.531], ["Ga", 0.6657, 0.6651, 0.5304], ["Ga", 0.8335, 0.0001, 0.53], ["Ga", 0.6666, 0.1667, 0.53], ["Ga", 0.8335, 0.4996, 0.5303], ["Ga", 0.0, 0.8326, 0.5303], ["Ga", 0.001, 0.3336, 0.5308], ["N", 0.0, 0.5, 0.5169], ["N", 0.1667, 0.8333, 0.5169], ["N", 0.0, 0.0, 0.5169], ["N", 0.1667, 0.3333, 0.5169], ["N", 0.3333, 0.6667, 0.5169], ["N", 0.3333, 0.1667, 0.5169], ["N", 0.5, 0.5, 0.5169], ["N", 0.6667, 0.8333, 0.5169], ["N", 0.5, 0.0, 0.5169], ["N", 0.6667, 0.3333, 0.5169], ["N", 0.8333, 0.6667, 0.5169], ["N", 0.8333, 0.1667, 0.5169], ["Ga", 0.0, 0.5, 0.4762], ["Ga", 0.1667, 0.8333, 0.4762], ["Ga", 0.0, 0.0, 0.4762], ["Ga", 0.1667, 0.3333, 0.4762], ["Ga", 0.3333, 0.6667, 0.4762], ["Ga", 0.3333, 0.1667, 0.4762], ["Ga", 0.5, 0.5, 0.4762], ["Ga", 0.6667, 0.8333, 0.4762], ["Ga", 0.5, 0.0, 0.4762], ["Ga", 0.6667, 0.3333, 0.4762], ["Ga", 0.8333, 0.6667, 0.4762], ["Ga", 0.8333, 0.1667, 0.4762], ["N", 0.1667, 0.6667, 0.4628], ["N", 0.3333, 1.0, 0.4628], ["N", 0.1667, 0.1667, 0.4628], ["N", 0.3333, 0.5, 0.4628], ["N", 0.5, 0.8333, 0.4628], ["N", 0.5, 0.3333, 0.4628], ["N", 0.6667, 0.6667, 0.4628], ["N", 0.8333, 1.0, 0.4628], ["N", 0.6667, 0.1667, 0.4628], ["N", 0.8333, 0.5, 0.4628], ["N", 0.0, 0.8333, 0.4628], ["N", 1.0, 0.3333, 0.4628], ["Ga", 0.1667, 0.6667, 0.4221], ["Ga", 0.3333, 1.0, 0.4221], ["Ga", 0.1667, 0.1667, 0.4221], ["Ga", 0.3333, 0.5, 0.4221], ["Ga", 0.5, 0.8333, 0.4221], ["Ga", 0.5, 0.3333, 0.4221], ["Ga", 0.6667, 0.6667, 0.4221], ["Ga", 0.8333, 1.0, 0.4221], ["Ga", 0.6667, 0.1667, 0.4221], ["Ga", 0.8333, 0.5, 0.4221], ["Ga", 0.0, 0.8333, 0.4221], ["Ga", 1.0, 0.3333, 0.4221], ["N", 0.0, 0.5, 0.4087], ["N", 0.1667, 0.8333, 0.4087], ["N", 0.0, 0.0, 0.4087], ["N", 0.1667, 0.3333, 0.4087], ["N", 0.3333, 0.6667, 0.4087], ["N", 0.3333, 0.1667, 0.4087], ["N", 0.5, 0.5, 0.4087], ["N", 0.6667, 0.8333, 0.4087], ["N", 0.5, 0.0, 0.4087], ["N", 0.6667, 0.3333, 0.4087], ["N", 0.8333, 0.6667, 0.4087], ["N", 0.8333, 0.1667, 0.4087], ["Ga", 0.0, 0.5, 0.368], ["Ga", 0.1667, 0.8333, 0.368], ["Ga", 0.0, 0.0, 0.368], ["Ga", 0.1667, 0.3333, 0.368], ["Ga", 0.3333, 0.6667, 0.368], ["Ga", 0.3333, 0.1667, 0.368], ["Ga", 0.5, 0.5, 0.368], ["Ga", 0.6667, 0.8333, 0.368], ["Ga", 0.5, 0.0, 0.368], ["Ga", 0.6667, 0.3333, 0.368], ["Ga", 0.8333, 0.6667, 0.368], ["Ga", 0.8333, 0.1667, 0.368], ["N", 0.1667, 0.6667, 0.3547], ["N", 0.3333, 1.0, 0.3547], ["N", 0.1667, 0.1667, 0.3547], ["N", 0.3333, 0.5, 0.3547], ["N", 0.5, 0.8333, 0.3547], ["N", 0.5, 0.3333, 0.3547], ["N", 0.6667, 0.6667, 0.3547], ["N", 0.8333, 1.0, 0.3547], ["N", 0.6667, 0.1667, 0.3547], ["N", 0.8333, 0.5, 0.3547], ["N", 0.0, 0.8333, 0.3547], ["N", 1.0, 0.3333, 0.3547], ["H", 0.3333, 1.0, 0.3334], ["H", 0.1667, 0.1667, 0.3334], ["H", 0.3333, 0.5, 0.3334], ["H", 0.5, 0.8333, 0.3334], ["H", 0.6667, 0.6667, 0.3334], ["H", 0.6667, 0.1667, 0.3334], ["H", 0.8333, 0.5, 0.3334], ["H", 0.0, 0.8333, 0.3334], ["H", 1.0, 0.3333, 0.3334], ["Ga", 0.0088, 0.5027, 0.9967], ["Ga", 0.1672, 0.8336, 0.0018], ["Ga", 0.9976, 0.0037, 0.0009], ["Ga", 0.1693, 0.3371, 0.9988], ["Ga", 0.3362, 0.6681, 0.9989], ["Ga", 0.3339, 0.1657, 0.001], ["Ga", 0.5042, 0.5041, 0.9973], ["Ga", 0.6682, 0.8413, 0.9973], ["Ga", 0.4992, 0.0011, 0.9985], ["Ga", 0.6664, 0.3329, 0.0061], ["Ga", 0.8322, 0.6698, 0.0063], ["Ga", 0.8384, 0.1707, 0.9996], ["N", 0.1685, 0.6676, 0.0133], ["N", 0.3341, 0.0011, 0.0144], ["N", 0.1676, 0.1694, 0.0134], ["N", 0.3373, 0.5014, 0.0125], ["N", 0.5004, 0.8352, 0.013], ["N", 0.5009, 0.3355, 0.0133], ["N", 0.6669, 0.6713, 0.0131], ["N", 0.8334, 0.0029, 0.0138], ["N", 0.6697, 0.1683, 0.0133], ["N", 0.8373, 0.5023, 0.0118], ["N", 0.9992, 0.8363, 0.014], ["N", 0.0033, 0.3376, 0.0132], ["Ga", 0.1677, 0.6663, 0.0536], ["Ga", 0.3343, 0.0003, 0.0542], ["Ga", 0.1666, 0.1679, 0.0538], ["Ga", 0.3333, 0.5002, 0.0531], ["Ga", 0.4997, 0.8332, 0.0532], ["Ga", 0.4982, 0.3339, 0.0544], ["Ga", 0.6642, 0.6678, 0.054], ["Ga", 0.8326, 0.9998, 0.0538], ["Ga", 0.6668, 0.1642, 0.0543], ["Ga", 0.836, 0.5003, 0.0547], ["Ga", 0.0016, 0.8357, 0.055], ["Ga", 0.0009, 0.3338, 0.0534], ["N", 0.0, 0.5, 0.0674], ["N", 0.1667, 0.8333, 0.0674], ["N", 0.0, 0.0, 0.0674], ["N", 0.1667, 0.3333, 0.0674], ["N", 0.3333, 0.6667, 0.0674], ["N", 0.3333, 0.1667, 0.0674], ["N", 0.5, 0.5, 0.0674], ["N", 0.6667, 0.8333, 0.0674], ["N", 0.5, 0.0, 0.0674], ["N", 0.6667, 0.3333, 0.0674], ["N", 0.8333, 0.6667, 0.0674], ["N", 0.8333, 0.1667, 0.0674], ["Ga", 0.0, 0.5, 0.1082], ["Ga", 0.1667, 0.8333, 0.1082], ["Ga", 0.0, 0.0, 0.1082], ["Ga", 0.1667, 0.3333, 0.1082], ["Ga", 0.3333, 0.6667, 0.1082], ["Ga", 0.3333, 0.1667, 0.1082], ["Ga", 0.5, 0.5, 0.1082], ["Ga", 0.6667, 0.8333, 0.1082], ["Ga", 0.5, 0.0, 0.1082], ["Ga", 0.6667, 0.3333, 0.1082], ["Ga", 0.8333, 0.6667, 0.1082], ["Ga", 0.8333, 0.1667, 0.1082], ["N", 0.1667, 0.6667, 0.1215], ["N", 0.3333, 1.0, 0.1215], ["N", 0.1667, 0.1667, 0.1215], ["N", 0.3333, 0.5, 0.1215], ["N", 0.5, 0.8333, 0.1215], ["N", 0.5, 0.3333, 0.1215], ["N", 0.6667, 0.6667, 0.1215], ["N", 0.8333, 1.0, 0.1215], ["N", 0.6667, 0.1667, 0.1215], ["N", 0.8333, 0.5, 0.1215], ["N", 0.0, 0.8333, 0.1215], ["N", 1.0, 0.3333, 0.1215], ["Ga", 0.1667, 0.6667, 0.1623], ["Ga", 0.3333, 1.0, 0.1623], ["Ga", 0.1667, 0.1667, 0.1623], ["Ga", 0.3333, 0.5, 0.1623], ["Ga", 0.5, 0.8333, 0.1623], ["Ga", 0.5, 0.3333, 0.1623], ["Ga", 0.6667, 0.6667, 0.1623], ["Ga", 0.8333, 1.0, 0.1623], ["Ga", 0.6667, 0.1667, 0.1623], ["Ga", 0.8333, 0.5, 0.1623], ["Ga", 0.0, 0.8333, 0.1623], ["Ga", 1.0, 0.3333, 0.1623], ["N", 0.0, 0.5, 0.1756], ["N", 0.1667, 0.8333, 0.1756], ["N", 0.0, 0.0, 0.1756], ["N", 0.1667, 0.3333, 0.1756], ["N", 0.3333, 0.6667, 0.1756], ["N", 0.3333, 0.1667, 0.1756], ["N", 0.5, 0.5, 0.1756], ["N", 0.6667, 0.8333, 0.1756], ["N", 0.5, 0.0, 0.1756], ["N", 0.6667, 0.3333, 0.1756], ["N", 0.8333, 0.6667, 0.1756], ["N", 0.8333, 0.1667, 0.1756], ["Ga", 0.0, 0.5, 0.2164], ["Ga", 0.1667, 0.8333, 0.2164], ["Ga", 0.0, 0.0, 0.2164], ["Ga", 0.1667, 0.3333, 0.2164], ["Ga", 0.3333, 0.6667, 0.2164], ["Ga", 0.3333, 0.1667, 0.2164], ["Ga", 0.5, 0.5, 0.2164], ["Ga", 0.6667, 0.8333, 0.2164], ["Ga", 0.5, 0.0, 0.2164], ["Ga", 0.6667, 0.3333, 0.2164], ["Ga", 0.8333, 0.6667, 0.2164], ["Ga", 0.8333, 0.1667, 0.2164], ["N", 0.1667, 0.6667, 0.2297], ["N", 0.3333, 1.0, 0.2297], ["N", 0.1667, 0.1667, 0.2297], ["N", 0.3333, 0.5, 0.2297], ["N", 0.5, 0.8333, 0.2297], ["N", 0.5, 0.3333, 0.2297], ["N", 0.6667, 0.6667, 0.2297], ["N", 0.8333, 1.0, 0.2297], ["N", 0.6667, 0.1667, 0.2297], ["N", 0.8333, 0.5, 0.2297], ["N", 0.0, 0.8333, 0.2297], ["N", 1.0, 0.3333, 0.2297], ["H", 0.3333, 1.0, 0.2509], ["H", 0.1667, 0.1667, 0.2509], ["H", 0.3333, 0.5, 0.2509], ["H", 0.5, 0.8333, 0.2509], ["H", 0.6667, 0.6667, 0.2509], ["H", 0.6667, 0.1667, 0.2509], ["H", 0.8333, 0.5, 0.2509], ["H", 0.0, 0.8333, 0.2509], ["H", 1.0, 0.3333, 0.2509], ["O", 0.9793, 0.3366, 0.6708], ["Hf", 0.1689, 0.9983, 0.65], ["Hf", 0.8192, 0.6818, 0.8137], ["Hf", 0.2101, 0.0939, 0.8789], ["Hf", 0.8369, 0.8181, 0.643], ["O", 0.4998, 0.9838, 0.622], ["O", 0.5439, 0.4514, 0.7308], ["O", 0.1987, 0.6618, 0.9055], ["Hf", 0.9882, 0.0223, 0.8293], ["O", 0.0423, 0.3374, 0.9096], ["O", 0.9945, 0.9787, 0.623], ["Ca", 0.0028, 0.6423, 0.6954], ["O", 0.5981, 0.5312, 0.8025], ["O", 0.3351, 0.4972, 0.9134], ["Hf", 0.7151, 0.2944, 0.8037], ["Ca", 0.2447, 0.9079, 0.8244], ["Ca", 0.4856, 0.0719, 0.7591], ["O", 0.4847, 0.3223, 0.6763], ["O", 0.6835, 0.1544, 0.6667], ["Hf", 0.3628, 0.7735, 0.8765], ["O", 0.4252, 0.2149, 0.895], ["O", 0.6708, 0.8538, 0.9604], ["O", 0.4859, 0.8496, 0.909], ["O", 0.0571, 0.9261, 0.8594], ["O", 0.1182, 0.1914, 0.8606], ["Ca", 0.1682, 0.5016, 0.6491], ["O", 0.5744, 0.3017, 0.7779], ["O", 0.3309, 0.6591, 0.9604], ["O", 0.3377, 0.1186, 0.8452], ["O", 0.8071, 0.9647, 0.6692], ["O", 0.8538, 0.0777, 0.8468], ["Hf", 0.0218, 0.5402, 0.8282], ["O", 0.9188, 0.3491, 0.8045], ["Ca", 0.3019, 0.3872, 0.7244], ["O", 0.0059, 0.853, 0.8075], ["O", 0.7992, 0.4628, 0.6771], ["O", 0.5042, 0.8652, 0.6716], ["O", 0.6348, 0.0991, 0.7946], ["Hf", 0.1669, 0.0071, 0.9438], ["O", 0.3312, 0.5793, 0.7445], ["Ca", 0.3847, 0.3388, 0.9322], ["O", 0.5301, 0.5078, 0.9605], ["Hf", 0.3534, 0.3568, 0.6517], ["Ca", 0.5233, 0.6799, 0.9347], ["Ca", 0.9882, 0.4651, 0.7576], ["O", 0.1628, 0.1522, 0.6723], ["O", 0.8261, 0.6694, 0.6215], ["O", 0.3258, 0.1586, 0.9628], ["O", 0.6158, 0.2987, 0.8374], ["Hf", 0.5056, 0.6285, 0.8224], ["O", 0.8617, 0.0725, 0.9074], ["O", 0.4838, 0.7521, 0.7962], ["Hf", 0.9007, 0.2148, 0.877], ["Hf", 0.1739, 0.5092, 0.934], ["O", 0.1589, 0.5921, 0.7954], ["O", 0.6864, 0.8408, 0.6213], ["O", 0.1662, 0.3391, 0.9601], ["Ca", 0.9995, 0.1757, 0.6479], ["O", 0.3159, 0.1638, 0.625], ["O", 0.8272, 0.0188, 0.7352], ["O", 0.197, 0.9324, 0.9073], ["O", 0.7146, 0.1985, 0.8827], ["Ca", 0.3734, 0.6914, 0.7028], ["Hf", 0.3266, 0.8269, 0.6476], ["Ca", 0.0393, 0.7322, 0.8822], ["Hf", 0.3112, 0.7273, 0.7653], ["O", 0.7885, 0.7164, 0.7686], ["O", 0.1863, 0.3336, 0.6243], ["O", 0.8107, 0.4953, 0.7334], ["O", 0.4583, 0.9594, 0.8555], ["O", 0.987, 0.4804, 0.6225], ["O", 0.1602, 0.1523, 0.9171], ["Hf", 0.9851, 0.0989, 0.7641], ["Hf", 0.6381, 0.3709, 0.7046], ["O", 0.8455, 0.9869, 0.7949], ["O", 0.3244, 0.4741, 0.68], ["O", 0.8412, 0.5221, 0.7918], ["O", 0.1823, 0.8538, 0.623], ["O", 0.0059, 0.0138, 0.9619], ["Hf", 0.6628, 0.9867, 0.6446], ["Ca", 0.0697, 0.831, 0.7627], ["O", 0.4336, 0.6642, 0.8589], ["O", 0.4844, 0.8707, 0.7407], ["O", 0.0296, 0.5094, 0.9596], ["O", 0.8961, 0.6074, 0.8444], ["Ca", 0.1412, 0.3676, 0.8019], ["O", 0.1507, 0.8439, 0.9643], ["Hf", 0.8333, 0.3484, 0.6484], ["O", 0.3165, 0.9851, 0.669], ["Ca", 0.9758, 0.0025, 0.7024], ["O", 0.1211, 0.1533, 0.8011], ["O", 0.8526, 0.1719, 0.9619], ["O", 0.6763, 0.3193, 0.6214], ["Ca", 0.2418, 0.4285, 0.8706], ["O", 0.0762, 0.3017, 0.7562], ["Ca", 0.6539, 0.959, 0.8247], ["Hf", 0.5266, 0.162, 0.8678], ["O", 0.4981, 0.0141, 0.9616], ["O", 0.9862, 0.8426, 0.6727], ["O", 0.1377, 0.6832, 0.7403], ["Ca", 0.6595, 0.0389, 0.708], ["O", 0.8205, 0.1557, 0.6219], ["O", 0.5996, 0.196, 0.721], ["O", 0.1812, 0.7137, 0.8501], ["O", 0.2037, 0.6852, 0.6755], ["Ca", 0.6648, 0.0252, 0.9337], ["Ca", 0.3236, 0.8412, 0.9391], ["Ca", 0.4169, 0.2941, 0.8133], ["O", 0.0332, 0.4079, 0.8546], ["Ca", 0.6686, 0.8422, 0.7628], ["O", 0.7131, 0.7616, 0.8333], ["Ca", 0.5034, 0.1701, 0.6477], ["Hf", 0.9991, 0.1737, 0.9373], ["O", 0.4842, 0.4826, 0.6243], ["Hf", 0.6837, 0.5089, 0.7619], ["O", 0.2914, 0.8979, 0.7796], ["O", 0.3393, 0.4373, 0.826], ["O", 0.3217, 0.6823, 0.6219], ["O", 0.0835, 0.0215, 0.7431]]}, "definitions": "The barrier for holes is the channel's valence edge less the insulator's, and that for electrons is the insulator's conduction edge less the channel's. By our own rule, the glass's valence edge passes over one filled level for every 20 anions, which in oxides usually puts it 0.2 to 0.7 eV under the highest, and with nitrogen can put it further. Its conduction edge passes over up to as many empty levels that are spread over fewer than ten atoms.", "run_times": ["r²SCAN and HSE06 on the channel's crystal (4 atoms): 11 s on 16 vCPUs (Intel Xeon).", "melt, quench and vibrations of the glass with PET-MAD, 6 runs (105 atoms): 2,150 to 2,675 s each on 4 vCPUs (AMD EPYC).", "r²SCAN relaxation of the glass in the DFT code, 6 runs (105 atoms): 153 to 1,442 s each on 16 vCPUs (AMD EPYC, Intel Xeon).", "levels of the glass in the DFT code, once with HSE06 and twice with dielectric-dependent PBE0, 6 runs (105 atoms): 426 to 1,017 s each on 16 vCPUs (AMD EPYC, Intel Xeon).", "melt and quench of the insulator on the channel with PET-MAD, 10 runs (287 atoms): 687 to 2,300 s each on 16 vCPUs (AMD EPYC, Intel Xeon).", "r²SCAN relaxation of the stack in the DFT code, 10 runs (377 atoms): 461 to 1,444 s each on 16 vCPUs (AMD EPYC, Intel Xeon)."]}